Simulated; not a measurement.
{"formula": "InGa2Te3", "space_group": "C2/m", "property": "point defect", "of": {"defect": "I on Te's site", "site": ["Te", "4i", 0.4665, 0, 0.6842]}, "method": {"name": "r²SCAN+rVV10 supercell at one k-point, searched from several starting structures in PBEsol, corrected for its size, and set against HSE06's band edges", "program": "VASP 6.6.1, with our DFT code for the band edges and the permittivity, and pydefect 0.10.1 for the correction"}, "notes": ["Charges from +1 to −1 were calculated, in a supercell of 48 atoms whose images lie 10.9 Å apart. There, at one mean-value k-point, away from Γ, VASP relaxed 14 defect structures with PBEsol, and then, with r²SCAN+rVV10, the best at each charge that the defect held. A relaxation stops, often at its first step in the second functional, once it is predicted to gain under 4 meV more in the first or 8 meV in the second, and that gain is counted. One that runs out of steps may have up to 50 meV left. The size correction (after Kumagai and Oba) uses a static permittivity of 8.2 to 12.7 by axis. Of three sites it is on the one that is lowest at a charge of +1, by 0.14 and 0.23 eV in PBEsol. Its other charges were started only there, and on another site its levels may differ.", "Only the nearest neighbours are listed, so longer bonds may be left out.", "The remaining notes are on the crystal's structure and ground state.", "The gap in r²SCAN+rVV10 is typically 20 to 30% too narrow, by our tests."], "structure": {"cell": {"a": 17.896, "b": 4.152, "c": 10.808, "beta": 105.94}, "sites": [["In", "4i", 0.1398, 0, 0.4216], ["Ga", "4i", 0.243, 0, 0.2928], ["Ga", "4i", 0.4387, 0, 0.9159], ["Te", "4i", 0.1509, 0, 0.0534], ["Te", "4i", 0.1604, 0, 0.6903], ["Te", "4i", 0.4665, 0, 0.6842]], "relaxed_in": "r²SCAN+rVV10", "starting_structure": "a calculated one, made by putting other elements into a structure from the Materials Project or the Crystallography Open Database and relaxing it with the learned potential PET-OMat"}, "values": {"host_band_gap_eV": 1.61, "stable_charges": [1, -1], "transition_levels": [{"charges": "+1/-1", "above_valence_band_eV": 1.08, "below_conduction_band_eV": 0.54}], "formation_energy_with_fermi_level_at_valence_band_top_eV": {"+1": -0.02, "0": 1.29, "-1": 2.13}, "formation_energy_with_fermi_level_in_mid_gap_eV": 0.78, "growth_for_these_energies": {"favours_the_defect": "most", "chemical_potentials_from_elements_at_0_K_eV": {"I": -1.06, "Te": -0.83}, "in_equilibrium_with": ["the phases into which the crystal would decompose, in its place", "elemental Ga", "I₂ gas at 1000 K and 1 bar", "solid GaTe from the Materials Project"]}, "capture_of_a_carrier": {"charge_before": -1, "captures": "hole", "zero_phonon_line_eV": 0.84, "relaxation_energy_eV": 0.29, "mean_phonon_energy_meV": 13, "huang_rhys_factor": 22.3, "classical_barrier_to_nonradiative_capture_eV": 0.26, "emission_peak_if_radiative_eV": 0.55, "emission_width_at_300_K_eV": 0.29}}, "ground_state": {"method": "r²SCAN+rVV10", "program": "our DFT code", "energy_above_hull_meV_per_atom": 18, "magnetic_order": "none"}, "notes_on_the_results": {"notes": ["Aligned by the mean electrostatic potential, HSE06's valence-band top lies 0.16 eV below r²SCAN+rVV10's, and its conduction-band bottom 0.22 eV above r²SCAN+rVV10's, whose gap is 1.23 eV with the supercell's settings. These values leave out spin–orbit coupling, which narrows the ground state's gap by 0.06 eV. Unless it is said below, a deep level stays put while those edges move, so its depth changes by that edge's shift.", "The level (+1/−1) takes more than one electron at once (negative U), and there the charge 0 lies 0.24 eV higher.", "At a charge of +1, it has 1 Ga at 2.85 Å and 2 In at 3.01 Å, where Te had 1 Ga at 2.68 Å and 2 In at 2.84 Å. At a charge of −1, it has 1 Ga at 2.67 Å, where Te had 1 Ga at 2.68 Å and 2 In at 2.84 Å (of which 2 In are now 3.29 to 3.33 Å away), and lies 1.1 Å off the site.", "These energies put the crystal 18 meV per atom above its competing phases of other formulas, which is within the functional's error, so it is taken as level with them, which narrows the chemical potentials' range or fixes them.", "At a charge of −1 the defect can capture a hole from the valence-band top, which frees 0.84 eV. The atoms then move, by 7.5 amu^½ Å in mass-weighted distance, and give 0.29 eV to phonons, so the emission peaks at 0.55 eV. Of that relaxation, 0.03 eV is the correction for the cell's size, mostly for the ions' polarisation beyond it. The motion and its forces are only those within the cell. By the forces that set off that motion, the phonons' mean energy is 13 meV, and so the Huang–Rhys factor is 22. That makes the band 0.14 eV wide at half its height in the cold, and 0.29 eV at 300 K. The two states' parabolas cross 0.26 eV up, which is the classical barrier to capture without light. Any error in HSE06's gap passes into these energies. This capture is at the level (0/−1), 0.84 eV above the valence-band top and 0.78 eV below the conduction-band bottom. That isn't among the levels above, since the state at a charge of 0 misses being stable by 0.24 eV where it comes nearest. In that state, with one unpaired electron, it has 1 Ga at 2.75 Å and 2 In at 3.13 Å, where Te had 1 Ga at 2.68 Å and 2 In at 2.84 Å, and lies 0.7 Å off the site. Stiff modes rule the phonons' mean energy, so the Huang–Rhys factor is a lower bound. In our tests in GaN, this method's emission peaks were 0.15 to 0.9 eV too low.", "I₂ is taken as no richer than at 1000 K and 1 bar, and all else is at 0 K. With the Fermi level less than 0.02 eV above the valence-band top its energy is below zero, so it would form until it had pushed the Fermi level back."], "on_the_method": {"known_error": "Twenty donors' levels were 0.15 eV from measured ones on average, but the seven deeper than 0.1 eV were 0.4 off and the worst 1.4; formation energies were 0.5 eV off for Schottky and Frenkel pairs, nearly all in halides, and a like calculation of neutral oxygen vacancies was 0.8 eV off."}}, "run_times": {"this_property": ["Our DFT code, r²SCAN single point, 2 runs (12 atoms): 10 s (24 k-points) and 35 s (120 k-points) on 4 vCPUs (Intel Xeon).", "Our DFT code, r²SCAN single point with band energies, 4 runs (12 atoms, 24 k-points): from 15 s (bands at 12 k-points) to 30 s (bands at 41 k-points) on 4 vCPUs (Intel Xeon), summing to 86 s.", "Our DFT code, HSE06 single point with band energies (12 atoms, 60 k-points, bands at 6 k-points): 4.6 min on 32 vCPUs (Intel Xeon).", "Our DFT code, r²SCAN single point with band energies (12 atoms, 60 k-points, bands at 4 k-points): 15 s on 4 vCPUs (Intel Xeon 6975P-C).", "Our DFT code, r²SCAN DFPT Γ-point phonons, permittivity and Born charges with their ground state (12 atoms, 60 k-points, further k-points of its own for the field's response): 2.4 min on 16 vCPUs (AMD EPYC).", "pydefect, finite-size charge corrections, 14 runs: 2 to 3 s each on 4 vCPUs (Intel Xeon), summing to 33 s.", "Its runs, timed or not, include those on the perfect crystal, and any on an element, but not those behind its hull of competing phases."]}}